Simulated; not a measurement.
{"formula": "Ni2Au2Zn3", "space_group": "C2/m", "property": "plasma frequency and Fermi velocity", "method": {"name": "r²SCAN", "program": "The DFT code and BoltzTraP2 26.3.1", "known_error": "In our tests on 28 metals, its plasma frequencies missed the measured ones by 13% in the median and were mostly too high, most of all in the magnets Fe and FeSn, at 1.7 and 2.6 times the measured."}, "notes": ["BoltzTraP2 interpolated the bands from 1640 irreducible k-points. The sums over the Fermi surface are at 300 K, without spin–orbit coupling. The plasma frequency is Drude's, unscreened. All electrons are taken to have one mean free path λ, which isn't calculated. Correlations that make electrons heavier are left out."], "structure": {"cell": {"a": 8.222, "b": 3.832, "c": 6.195, "beta": 99.85}, "sites": [["Ni", "4i", 0.1303, 0, 0.4177], ["Au", "4i", 0.2872, 0, 0.8374], ["Zn", "2a", 0, 0, 0], ["Zn", "4i", 0.421, 0, 0.3138]], "relaxed_in": "r²SCAN", "starting_structure": "a calculated one from the Alexandria database"}, "values": {"plasma_frequency_eV": 5.94, "rms_fermi_velocity_1e5_m_per_s": 6.48, "resistivity_times_mean_free_path_1e-16_ohm_m2": 9.46, "lowest_plasma_frequency_eV": 5.69, "highest_plasma_frequency_eV": 6.2, "resistivity_times_mean_free_path_along_best_axis_1e-16_ohm_m2": 8.99, "resistivity_times_mean_free_path_along_worst_axis_1e-16_ohm_m2": 10.1}, "ground_state": {"method": "r²SCAN", "program": "dft", "energy_above_hull_meV_per_atom": 68, "magnetic_order": "none"}, "notes_on_the_results": {"notes": ["The plasma frequency is 6.20 eV at 7° from the normal to the bc plane, 5.92 along b and 5.69 at 7° from c, with a root mean square of 5.94. On their own k-mesh, these sums have 0.44 states per eV and atom at the Fermi level.", "The resistivity times λ is 8.99 × 10⁻¹⁶ Ω m² at 2° from the normal to the bc plane, 9.36 along b and 10.1 at 2° from c, with a harmonic mean of 9.46."]}, "run_times": {"this_property": ["r²SCAN single point with band energies, 5 runs (7 atoms, 480 k-points): from 9 s (bands at 218 k-points) to 17 s (bands at 1,640 k-points) on 16 vCPUs (AMD EPYC), summing to 59 s.", "BoltzTraP2, band interpolation and Boltzmann transport, 3 runs (7 atoms, 4 bands): from 9 s (218 irreducible k-points) to 18 s (1,640 irreducible k-points) on 4 vCPUs (AMD EPYC), summing to 39 s.", "Together these used 18 vCPU-minutes."]}}